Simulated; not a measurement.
{"material": "amorphous Mg₀.₆Hf₀.₄O₁.₄ on InP", "family": "amorphous oxides melted in DFT on cubic channels", "design": {"channel": "InP", "host": "Mg", "guest": "Hf", "share": 0.4, "nitrogen": 0}, "what": "band alignment of amorphous Mg₀.₆Hf₀.₄O₁.₄ and InP(001), as the mean of 4 stacks", "method": "A stack is periodic, with two abrupt interfaces on InP(001), and has no native oxide, interlayer, hydrogen or fixed charge. Both of the channel's faces end in In. The insulator has just enough extra anions to take the electrons of the faces' cut bonds. The insulator was first melted and quenched between the faces by the learned potential PET-MAD. It was melted again by Langevin dynamics in r²SCAN (420 eV, Γ point, steps of 3 fs, every mass set to 25 u), for 3.6 ps at 4500 K, and cooled over 8.1 ps. The channel was held as the potential had left it, and its outer three planes were freed below 1100 K. Then r²SCAN relaxed it for up to about eight steps at one k-point, with the channel's inner planes held, and lined up the two sides by the potentials at their atoms. The insulator's edges are medians over 6 cells of the glass alone, which PET-MAD quenched and r²SCAN relaxed. They are from PBE0 with 1/ε∞ of exact exchange, in one snapshot of PET-MAD's zero-point and 300 K vibrations. The channel's edges are HSE06's at r²SCAN's lattice, with the valence edge raised as spin–orbit coupling raises r²SCAN's. The code is our DFT code, but for the channel's lattice and spin–orbit shift and the glass's ε∞, which are VASP's. The optical permittivity is from r²SCAN in VASP.", "check_against_measurements": {"summary": "This method failed its check, on eight pairs whose measured values were already known, all by internal photoemission in one group. The insulator's conduction edge over the channel's valence edge was 0.46 eV off about its mean miss (root mean square), where 0.35 was asked. The same stacks gave about 0.6 without the DFT melt, and one value for every pair would give 0.22. The edge lay 0.4 eV too low on silicon, on average, with ZrO₂'s 0.9 eV too low, and 0.4 eV too high on Ge and GaAs. Barriers for holes weren't scored. The channel's gap, which the barrier for electrons subtracts, is unchecked, as are the density, the permittivity and the bonds.", "properties": {}}, "caveats": ["The channel's faces keep much of the shape that the potential gave them. In trials, about three quarters of silicon's bonds to the insulator outlasted the DFT melt, and a third of Ge's and GaAs's. A silica-rich glass may melt only in part, as half or more of a silica layer's bonds outlasted it too.", "A stack has a gap if r²SCAN gives it over 0.3 eV at its one k-point. The others are averaged in, and the mean is unsound if they are the majority.", "By our own rule, a cell is partly crystallised if its cations' strongest Bragg peak is over half a perfect crystal's. Glassy ones have 0.15 to 0.4 of it, and some lie between.", "The hybrid's gaps of these glasses can miss those of real films by about 2 eV either way. Silica's is 9.9 eV against a measured 8.9 (Afanas'ev and Stesmans, 2000)."], "percent_of_stacks_with_a_gap": 75.0, "channel_gap_ev": 1.329, "values": {"electron_barrier_ev": 2.491, "hole_barrier_ev": 2.392, "insulator_gap_ev": 6.213, "density_g_cm3": 6.13, "optical_permittivity": 3.437}, "standard_errors_of_sampling": {"electron_barrier_ev": 0.077, "hole_barrier_ev": 0.065, "insulator_gap_ev": 0.055, "density_g_cm3": 0.025, "optical_permittivity": 0.021}, "standard_deviation_between_stacks_ev": 0.117, "with_the_glass_edges_from": {"r2scan": {"electron_barrier_ev": 1.898, "hole_barrier_ev": 1.089}, "hse06": {"electron_barrier_ev": 2.136, "hole_barrier_ev": 1.847}, "dielectric_dependent_pbe0_at_rest": {"electron_barrier_ev": 2.608, "hole_barrier_ev": 2.492}}, "partly_crystallised_but_counted_with_the_rest": {"stacks": "0 of 4", "cells_of_the_glass": "0 of 6"}, "without_the_dft_melt": {"electron_barrier_ev": 2.328, "hole_barrier_ev": 2.554}, "definitions": "The barrier for holes is the channel's valence edge less the insulator's, and that for electrons is the insulator's conduction edge less the channel's. By our own rule, the glass's valence edge passes over one filled level for every 20 anions, which in oxides usually puts it 0.2 to 0.7 eV under the highest, and with nitrogen can put it further. Its conduction edge passes over up to as many empty levels that are spread over fewer than ten atoms.", "run_times": ["r²SCAN and HSE06 on the channel's crystal in our DFT code (8 atoms): 28 s on 16 vCPUs (AMD EPYC).", "melt, quench and vibrations of the glass with PET-MAD, 6 runs (113 atoms): 3,678 to 3,972 s each on 4 vCPUs (AMD EPYC).", "r²SCAN relaxation of the glass in our DFT code, 6 runs (113 atoms): 161 to 482 s each on 16 vCPUs (AMD EPYC, Intel Xeon).", "levels of the glass in our DFT code, once with HSE06 and twice with dielectric-dependent PBE0, 6 runs (113 atoms): 420 to 601 s each on 16 vCPUs (AMD EPYC).", "melt and quench of the insulator on the channel with PET-MAD, 4 runs (256 atoms): 669 to 1,409 s each on 16 vCPUs (AMD EPYC, Intel Xeon).", "r²SCAN dynamics of the stack in our DFT code, 156 runs (256 atoms): 995 to 6,590 s each on 16 vCPUs (AMD EPYC, Intel Xeon).", "r²SCAN relaxation of the stack in our DFT code, 8 runs (256 atoms): 313 to 895 s each on 16 vCPUs (AMD EPYC, Intel Xeon)."]}